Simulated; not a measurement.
{"formula": "Co2PS3", "space_group": "P2_1", "property": "magnetic moments under pressure", "method": {"name": "r²SCAN, from cells of slightly less and more volume with the shape and atoms relaxed, at 0 K", "program": "dft", "known_error": "In our tests of r²SCAN on three strongly magnetic metals, the net moment's fall with pressure was within 12% of the measured one in two of them, but three times too small in YFe₂, and in 29 crystals whose d ln m/d ln V was 1 or more, another meta-GGA found no magnetic order in half, and typically differed by a factor of two in the rest."}, "notes": ["The remaining notes are on the crystal's structure and ground state.", "Without a U, r²SCAN can turn an insulating sulfide or selenide with moments into a metal, as r²SCAN did GaV₄S₈ in our tests, though most such metals had no gap in HSE06 either.", "r²SCAN can give a metal moments that are too large, or that the real one lacks, and can choose the wrong order."], "structure": {"cell": {"a": 5.414, "b": 5.465, "c": 5.506, "beta": 90.76}, "sites": [["Co", "2a", 0.0005, 0, 0.2455], ["Co", "2a", 0.496, 0.5036, 0.2489], ["P", "2a", 0.1115, 0.6172, 0.1341], ["S", "2a", 0.1115, 0.8893, 0.6377], ["S", "2a", 0.383, 0.1143, 0.1395], ["S", "2a", 0.3847, 0.3915, 0.6419]], "relaxed_in": "r²SCAN", "starting_structure": "a calculated one from the Materials Project"}, "values": {"log_moment_slope_with_log_volume": 1.05, "hydrostatic_bulk_modulus_GPa": 134}, "ground_state": {"method": "r²SCAN", "program": "dft", "energy_above_hull_meV_per_atom": 36, "magnetic_order": "ferromagnetic"}, "notes_on_the_results": {"notes": ["With 2% less and more volume (steps of 0.02 in ln V), and the shape and atoms relaxed, in the same magnetic order, the pressure changes by +2.81 and −2.55 GPa, which is a bulk modulus of 134 GPa. Each 1% of volume changes a by 0.30%, b by 0.32% and c by 0.38%, and the angles too.", "The integral of the spin density's size, which is 0.23 μB per atom, changes by −2.01% when squeezed and by +2.18% when stretched, so d ln m/d ln V is 1.05. The net moment doesn't change."]}, "run_times": {"this_property": ["r²SCAN relaxation in a fixed cell, 9 runs (12 atoms, 540 k-points, spin-polarised): from 33 s (3 steps) to 2.9 min (2 steps) on 16 vCPUs, summing to 10 min."]}}